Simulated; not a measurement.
{"case": "Ge in place of Al, Ga or In at the interface of In₀.₅Al₀.₅As on In₀.₅Ga₀.₅As(001)", "method": "The results below are calculated by density functional theory, and not measured. Each follows the name of its functional. The learned potential PET-MAD relaxed 144 starting structures. From its lowest and displacements of the best, r²SCAN in our DFT code (PAW, 500 eV, Gaussian smearing of 0.1 eV) relaxed 23 to 0.02 eV/Å on a shifted 3×3 k-mesh, and gave the listed sites' values on 7×7. The cell keeps the clean superlattice's size. HSE06, also in our DFT code, ran on the whole cell at r²SCAN's structures. Its value is its difference from r²SCAN on 2×2, added to r²SCAN's. Taking that on 2×2 with another shift instead moves the energies and shifts that are given by up to 0.01 eV. Band edges are the bulk crystal's in the same functional, placed in the cell by the potential at its atoms. For the lower density, only each region's lowest site, and any undistorted rival of a distorted one, were relaxed again by r²SCAN in a wider cell, with spin where they had it and values on 4×4. The meshes leave a change of under about 0.03 eV between the densities unresolved. A site has spin only where a moment is given. Nothing has spin–orbit coupling.", "check_against_measurements": "Eight partition energies, of B, P and As between Si or Ge and SiGe and of Be and Zn at junctions on GaAs and InP, were compared with values worked out from measured concentrations, after scaling to the measured alloy where that differed. r²SCAN had the preferred side right in all eight and missed them by 0.05 eV (root mean square), and HSE06 by 0.07 eV, against 0.12 eV for guessing no preference. Arsenic was tested only against Ge, and the values on Si are means over two ordered alloys, of which that with 25% Ge gave P no preference. No measurement tested the segregation energies to the interface itself, the shifts, the offsets, any interstitial, any other dopant or host, or any other sort of junction.", "numerical_checks": "In 13 cases at such junctions, r²SCAN single points in VASP came within 0.02 eV of our DFT code's for one segregation energy each and any shift, and a finer k-mesh moved those by up to 0.02 eV. A longer search found no lower site for that energy. In eight more, with Li, Na, Cu, Br, Tl, Pb, Sc and Cd, r²SCAN in VASP came within 0.03 eV.", "limits": "This is one ordered interface at 0 K, with one dopant atom in each cell. It has no steps, dislocations, vacancies, clusters or second phases, which can dominate a real sample, and nothing tests whether so much of the dopant would dissolve.", "interface": "Calculated figures here are r²SCAN's, unless another method is named. The cell is a coherent (001) superlattice of 29 Å of In₀.₅Ga₀.₅As and 29 Å of In₀.₅Al₀.₅As, in the zinc-blende structure, at r²SCAN's lattice constant of In₀.₅Ga₀.₅As (a = 5.890 Å). The In₀.₅Al₀.₅As is stretched by 0.1% in the plane. The In₀.₅Ga₀.₅As is an ordered stand-in for the random alloy, in which every As has two In and two Ga neighbours. Its cations have the CuAu order, along an axis in the interface's plane. The In₀.₅Al₀.₅As is an ordered stand-in for the random alloy, in which every As has two In and two Al neighbours. Its cations have the CuAu order, along an axis in the interface's plane. The two crystals share a plane of As at each interface, which is counted with the crystal below it. The atoms and the period were relaxed in r²SCAN from the ideal lattice's sites. No intermixed or stepped interface was tried, and there are no dislocations.", "definitions": "The segregation energy is that of the cell with Ge on the lowest site found at the interface, less that with it on the lowest found in one side's interior, both in place of Al, Ga or In. It is negative where the dopant prefers the interface, which reaches from about 4.6 Å under the boundary to 3.7 Å over it. The boundary is the height at which In₀.₅Ga₀.₅As, below, meets In₀.₅Al₀.₅As. The energies in sites count from that lowest site at the interface. Every cell is neutral and has one dopant, so in an interior too the dopants form a sheet. Its carriers can pass to the other side, 1 to 2 nm away, so that reference isn't a bulk crystal's at a set Fermi level. The shift is the rise that the dopant gives to the bands of In₀.₅Al₀.₅As against those of In₀.₅Ga₀.₅As, from the electrostatic potential at each side's deep atoms, followed along its slope to the boundary. Only one of the cell's two interfaces is doped. An offset is the edge of In₀.₅Al₀.₅As less that of In₀.₅Ga₀.₅As. Sites that replace different atoms are compared at the chemical potentials that the crystals InAs, GaAs and AlAs set. It wasn't tried in place of As or as an interstitial, where it may lie lower.", "dopant_density_in_1e14_per_cm2": 1.44, "segregation_energy_eV": {"from the interior of In₀.₅Ga₀.₅As": {"r2SCAN": 0.01, "HSE06": 0.01}, "from the interior of In₀.₅Al₀.₅As": {"r2SCAN": -0.09, "HSE06": -0.08}}, "band_offset_shift_eV": {"r2SCAN": null, "HSE06": null}, "lowest_site_at_the_interface": {"relaxed_in": "r2SCAN", "place": "the fourth atomic layer of In₀.₅Ga₀.₅As", "sort": "in place of In", "height_over_the_boundary_A": -4.4, "neighbours": "4 As at 2.54 Å", "replaces_atom": 65}, "partition_energy_eV": {"inside In₀.₅Al₀.₅As less inside In₀.₅Ga₀.₅As": {"r2SCAN": 0.1, "HSE06": 0.08}}, "band_offsets_eV": {"r2SCAN": {"clean": {"valence": -0.21, "conduction": 0.67}}, "HSE06": {"clean": {"valence": -0.21, "conduction": 0.61}}}, "at_a_lower_density_in_r2SCAN": {"dopant_density_in_1e14_per_cm2": 0.72, "segregation_energy_eV": {"from the interior of In₀.₅Ga₀.₅As": 0.03, "from the interior of In₀.₅Al₀.₅As": -0.15}, "band_offset_shift_eV": null, "neighbours_at_the_interface": "4 As at 2.51 Å"}, "sites": [{"relaxed_in": "r2SCAN", "place": "the interior of In₀.₅Ga₀.₅As", "sort": "in place of In", "height_over_the_boundary_A": -16.2, "neighbours": "4 As at 2.54 Å", "replaces_atom": 33, "counts_as_the_interface": false, "energy_eV": {"r2SCAN": -0.01, "HSE06": -0.01}}, {"relaxed_in": "r2SCAN", "place": "the interior of In₀.₅Ga₀.₅As", "sort": "in place of Ga", "height_over_the_boundary_A": -16.2, "neighbours": "4 As at 2.55 Å", "replaces_atom": 35, "counts_as_the_interface": false, "energy_eV": {"r2SCAN": 0.02}}, {"relaxed_in": "r2SCAN", "place": "the eighth atomic layer of In₀.₅Ga₀.₅As", "sort": "in place of In", "height_over_the_boundary_A": -10.3, "neighbours": "4 As at 2.54 Å", "replaces_atom": 49, "counts_as_the_interface": false, "energy_eV": {"r2SCAN": -0.01}}, {"relaxed_in": "r2SCAN", "place": "the fourth atomic layer of In₀.₅Ga₀.₅As", "sort": "in place of Ga", "height_over_the_boundary_A": -4.4, "neighbours": "4 As at 2.55 Å", "replaces_atom": 67, "counts_as_the_interface": true, "energy_eV": {"r2SCAN": 0.05}, "band_offset_shift_eV": {"r2SCAN": null}}, {"relaxed_in": "r2SCAN", "place": "the fourth atomic layer of In₀.₅Ga₀.₅As", "sort": "in place of In", "height_over_the_boundary_A": -4.4, "neighbours": "4 As at 2.54 Å", "replaces_atom": 65, "counts_as_the_interface": true, "energy_eV": {"r2SCAN": 0.0, "HSE06": 0.0}, "band_offset_shift_eV": {"r2SCAN": null, "HSE06": null}}, {"relaxed_in": "r2SCAN", "place": "the second atomic layer of In₀.₅Ga₀.₅As", "sort": "in place of Ga", "height_over_the_boundary_A": -1.5, "neighbours": "4 As at 2.55 to 2.56 Å", "replaces_atom": 75, "counts_as_the_interface": true, "energy_eV": {"r2SCAN": 0.06}, "band_offset_shift_eV": {"r2SCAN": null}}, {"relaxed_in": "r2SCAN", "place": "the second atomic layer of In₀.₅Ga₀.₅As", "sort": "in place of In", "height_over_the_boundary_A": -1.5, "neighbours": "4 As at 2.54 to 2.55 Å", "replaces_atom": 73, "counts_as_the_interface": true, "energy_eV": {"r2SCAN": 0.02, "HSE06": 0.01}, "band_offset_shift_eV": {"r2SCAN": null, "HSE06": null}}, {"relaxed_in": "r2SCAN", "place": "the interior of In₀.₅Al₀.₅As", "sort": "in place of Al", "height_over_the_boundary_A": 13.2, "neighbours": "4 As at 2.56 Å", "replaces_atom": 115, "counts_as_the_interface": false, "energy_eV": {"r2SCAN": 0.15}}, {"relaxed_in": "r2SCAN", "place": "the interior of In₀.₅Al₀.₅As", "sort": "in place of In", "height_over_the_boundary_A": 13.2, "neighbours": "4 As at 2.56 Å", "replaces_atom": 113, "counts_as_the_interface": false, "energy_eV": {"r2SCAN": 0.09, "HSE06": 0.08}}], "change_in_an_electrons_potential_energy": {"about": "In r²SCAN, with the dopant on that lowest site: the median over the other atoms in slices of 4 Å, against the deep atoms of In₀.₅Ga₀.₅As.", "height_over_the_boundary_A": [-26, -22, -18, -14, -10, -6, -2, 1, 6, 10, 14, 18, 22, 26, 29], "eV": [0.05, 0.05, 0.03, 0.0, -0.05, -0.13, -0.15, -0.1, -0.07, -0.04, -0.02, 0.0, 0.02, 0.04, 0.05]}, "why_null": ["For r²SCAN's shift, HSE06's shift, the lower density's shift and a shift in sites: the doped cell has a partly filled band or bent bands, so that the shift depends on where it's read."], "structures": {"about": "Cartesian positions in Å, both relaxed in r²SCAN. The doped one has the lowest site at the interface, and began from PET-MAD's relaxed structure. Atoms count from 1.", "cell": [[8.3297, 0.0, 0.0], [0.0, 8.3297, 0.0], [0.0, 0.0, 58.8056]], "boundary_z": 28.64, "clean": ["In -0.001 0.000 0.704", "In 4.164 4.165 0.704", "Ga 4.164 0.000 0.711", "Ga -0.001 4.165 0.711", "As 2.163 -0.084 2.178", "As 6.328 4.081 2.178", "As 6.165 0.085 2.178", "As 2.000 4.249 2.178", "In 2.082 2.082 3.646", "In 6.247 6.247 3.646", "Ga 2.082 6.247 3.648", "Ga 6.247 2.082 3.648", "As 4.247 1.999 5.118", "As 0.082 6.164 5.118", "As 4.082 6.330 5.118", "As -0.083 2.166 5.118", "In -0.001 0.000 6.588", "In 4.164 4.165 6.588", "Ga 4.164 0.000 6.588", "Ga -0.001 4.165 6.588", "As 2.165 -0.083 8.059", "As 6.330 4.082 8.059", "As 6.164 0.083 8.059", "As 1.999 4.248 8.059", "In 2.082 2.082 9.529", "In 6.247 6.247 9.529", "Ga 2.082 6.247 9.529", "Ga 6.247 2.082 9.529", "As 4.247 1.999 11.000", "As 0.082 6.164 11.000", "As 4.081 6.330 11.000", "As -0.084 2.165 11.000", "In 0.000 0.000 12.470", "In 4.164 4.165 12.470", "Ga 4.164 0.000 12.470", "Ga -0.001 4.165 12.470", "As 2.165 -0.083 13.941", "As 6.330 4.082 13.941", "As 6.164 0.083 13.941", "As 1.999 4.248 13.941", "In 2.082 2.082 15.411", "In 6.247 6.247 15.411", "Ga 2.082 6.247 15.411", "Ga 6.247 2.082 15.411", "As 4.247 1.999 16.882", "As 0.082 6.164 16.882", "As 4.081 6.330 16.882", "As -0.084 2.165 16.882", "In -0.001 0.000 18.353", "In 4.164 4.165 18.353", "Ga 4.164 0.000 18.352", "Ga -0.001 4.165 18.352", "As 2.165 -0.083 19.823", "As 6.330 4.082 19.823", "As 6.164 0.083 19.823", "As 1.999 4.248 19.823", "In 2.082 2.083 21.294", "In 6.247 6.247 21.294", "Ga 2.082 6.247 21.293", "Ga 6.247 2.082 21.293", "As 4.248 2.000 22.764", "As 0.083 6.165 22.764", "As 4.081 6.330 22.764", "As -0.084 2.165 22.764", "In -0.001 0.000 24.235", "In 4.164 4.165 24.235", "Ga 4.164 0.000 24.233", "Ga -0.001 4.165 24.233", "As 2.166 -0.081 25.704", "As 6.331 4.083 25.704", "As 6.162 0.082 25.704", "As 1.997 4.246 25.704", "In 2.082 2.083 27.178", "In 6.247 6.247 27.178", "Ga 2.082 6.247 27.171", "Ga 6.247 2.082 27.170", "As 4.251 1.997 28.646", "As 0.086 6.162 28.646", "As 4.077 6.333 28.646", "As -0.088 2.168 28.646", "In -0.001 0.000 30.116", "In 4.164 4.165 30.116", "Al 4.164 0.000 30.113", "Al -0.001 4.165 30.113", "As 2.172 -0.088 31.584", "As 6.337 4.077 31.584", "As 6.156 0.088 31.584", "As 1.992 4.253 31.585", "In 2.082 2.082 33.056", "In 6.247 6.247 33.056", "Al 2.082 6.247 33.054", "Al 6.247 2.082 33.054", "As 4.254 1.994 34.525", "As 0.089 6.158 34.525", "As 4.074 6.337 34.525", "As -0.091 2.172 34.525", "In -0.001 0.000 35.995", "In 4.164 4.165 35.995", "Al 4.164 0.000 35.994", "Al -0.001 4.165 35.994", "As 2.171 -0.089 37.464", "As 6.336 4.076 37.464", "As 6.157 0.089 37.465", "As 1.992 4.254 37.465", "In 2.082 2.083 38.934", "In 6.247 6.247 38.934", "Al 2.082 6.248 38.934", "Al 6.247 2.083 38.934", "As 4.254 1.994 40.404", "As 0.089 6.158 40.404", "As 4.075 6.337 40.404", "As -0.090 2.172 40.404", "In -0.001 0.000 41.874", "In 4.164 4.165 41.874", "Al 4.164 0.000 41.874", "Al -0.001 4.165 41.874", "As 2.171 -0.089 43.344", "As 6.336 4.076 43.344", "As 6.157 0.090 43.344", "As 1.993 4.254 43.344", "In 2.082 2.083 44.813", "In 6.247 6.248 44.813", "Al 2.082 6.248 44.814", "Al 6.247 2.083 44.814", "As 4.253 1.993 46.283", "As 0.089 6.158 46.283", "As 4.075 6.337 46.283", "As -0.090 2.172 46.283", "In -0.001 0.000 47.753", "In 4.164 4.165 47.753", "Al 4.164 0.000 47.753", "Al -0.001 4.165 47.753", "As 2.171 -0.089 49.223", "As 6.336 4.076 49.223", "As 6.158 0.090 49.223", "As 1.993 4.255 49.223", "In 2.082 2.083 50.692", "In 6.247 6.248 50.692", "Al 2.082 6.248 50.693", "Al 6.247 2.083 50.693", "As 4.253 1.993 52.163", "As 0.088 6.158 52.163", "As 4.075 6.337 52.163", "As -0.090 2.172 52.163", "In -0.001 0.000 53.631", "In 4.164 4.165 53.631", "Al 4.164 0.000 53.634", "Al -0.001 4.165 53.634", "As 2.170 -0.090 55.103", "As 6.334 4.075 55.103", "As 6.159 0.090 55.103", "As 1.994 4.255 55.103", "In 2.082 2.083 56.571", "In 6.247 6.248 56.571", "Al 2.082 6.248 56.575", "Al 6.247 2.083 56.575", "As 4.250 1.996 58.042", "As 0.085 6.160 58.042", "As 4.079 6.334 58.042", "As -0.086 2.170 58.042"], "doped": ["In 0.000 0.011 0.713", "In 4.165 4.176 0.713", "Ga 4.165 0.011 0.720", "Ga 0.000 4.175 0.720", "As 2.164 -0.074 2.188", "As 6.328 4.091 2.188", "As 6.165 0.094 2.188", "As 2.000 4.259 2.188", "In 2.081 2.092 3.658", "In 6.246 6.257 3.658", "Ga 2.081 6.257 3.659", "Ga 6.246 2.092 3.659", "As 4.246 2.009 5.130", "As 0.081 6.174 5.130", "As 4.081 6.340 5.130", "As -0.084 2.175 5.130", "In -0.002 0.009 6.601", "In 4.162 4.174 6.602", "Ga 4.163 0.009 6.602", "Ga -0.002 4.174 6.602", "As 2.163 -0.074 8.073", "As 6.328 4.092 8.074", "As 6.162 0.092 8.073", "As 1.996 4.257 8.074", "In 2.078 2.091 9.546", "In 6.245 6.257 9.546", "Ga 2.079 6.256 9.545", "Ga 6.245 2.092 9.545", "As 4.245 2.009 11.016", "As 0.081 6.175 11.018", "As 4.079 6.340 11.016", "As -0.087 2.175 11.018", "In -0.003 0.010 12.492", "In 4.161 4.175 12.487", "Ga 4.162 0.010 12.488", "Ga -0.003 4.175 12.488", "As 2.165 -0.068 13.962", "As 6.326 4.093 13.959", "As 6.159 0.091 13.962", "As 1.997 4.260 13.959", "In 2.087 2.098 15.435", "In 6.237 6.255 15.435", "Ga 2.080 6.260 15.430", "Ga 6.244 2.094 15.430", "As 4.251 2.022 16.911", "As 0.079 6.175 16.899", "As 4.073 6.335 16.911", "As -0.085 2.183 16.899", "In -0.002 0.014 18.362", "In 4.163 4.179 18.405", "Ga 4.163 0.014 18.365", "Ga -0.002 4.180 18.373", "As 2.162 -0.064 19.836", "As 6.347 4.105 19.868", "As 6.165 0.097 19.837", "As 1.979 4.258 19.867", "In 2.059 2.082 21.329", "In 6.272 6.281 21.330", "Ga 2.080 6.278 21.314", "Ga 6.250 2.085 21.315", "As 4.244 2.022 22.769", "As 0.100 6.236 22.837", "As 4.086 6.346 22.769", "As -0.098 2.131 22.837", "Ge 0.001 0.019 24.247", "In 4.166 4.184 24.240", "Ga 4.166 0.020 24.218", "Ga 0.001 4.184 24.259", "As 2.122 -0.079 25.644", "As 6.330 4.108 25.709", "As 6.209 0.118 25.644", "As 2.002 4.261 25.709", "In 2.070 2.077 27.152", "In 6.264 6.291 27.153", "Ga 2.073 6.269 27.161", "Ga 6.261 2.100 27.162", "As 4.248 2.003 28.615", "As 0.087 6.185 28.642", "As 4.086 6.367 28.614", "As -0.082 2.185 28.642", "In 0.004 0.020 30.117", "In 4.168 4.185 30.083", "Al 4.168 0.020 30.100", "Al 0.004 4.185 30.107", "As 2.180 -0.067 31.577", "As 6.336 4.092 31.568", "As 6.157 0.106 31.577", "As 2.001 4.278 31.568", "In 2.089 2.108 33.044", "In 6.250 6.261 33.044", "Al 2.087 6.267 33.045", "Al 6.252 2.102 33.045", "As 4.260 2.013 34.516", "As 0.093 6.176 34.514", "As 4.080 6.354 34.516", "As -0.083 2.192 34.514", "In 0.005 0.019 35.985", "In 4.171 4.184 35.989", "Al 4.170 0.019 35.986", "Al 0.006 4.184 35.986", "As 2.177 -0.072 37.457", "As 6.343 4.094 37.458", "As 6.164 0.108 37.456", "As 1.998 4.272 37.458", "In 2.088 2.100 38.928", "In 6.253 6.266 38.928", "Al 2.088 6.265 38.928", "Al 6.253 2.100 38.928", "As 4.260 2.010 40.399", "As 0.095 6.175 40.399", "As 4.081 6.354 40.399", "As -0.084 2.188 40.399", "In 0.005 0.017 41.870", "In 4.170 4.182 41.870", "Al 4.170 0.017 41.870", "Al 0.005 4.181 41.870", "As 2.177 -0.074 43.341", "As 6.342 4.091 43.341", "As 6.163 0.105 43.341", "As 1.998 4.270 43.341", "In 2.087 2.098 44.812", "In 6.252 6.263 44.812", "Al 2.087 6.263 44.812", "Al 6.252 2.098 44.812", "As 4.258 2.008 46.282", "As 0.094 6.172 46.282", "As 4.080 6.351 46.282", "As -0.085 2.186 46.282", "In 0.004 0.014 47.753", "In 4.168 4.179 47.753", "Al 4.169 0.014 47.753", "Al 0.004 4.179 47.753", "As 2.175 -0.076 49.224", "As 6.340 4.089 49.224", "As 6.162 0.103 49.224", "As 1.997 4.268 49.224", "In 2.085 2.096 50.695", "In 6.250 6.261 50.695", "Al 2.085 6.261 50.695", "Al 6.250 2.096 50.695", "As 4.256 2.005 52.166", "As 0.092 6.170 52.166", "As 4.078 6.350 52.166", "As -0.086 2.185 52.166", "In 0.002 0.012 53.636", "In 4.167 4.177 53.636", "Al 4.167 0.012 53.638", "Al 0.002 4.177 53.638", "As 2.172 -0.078 55.108", "As 6.337 4.086 55.108", "As 6.161 0.102 55.108", "As 1.996 4.266 55.108", "In 2.083 2.094 56.578", "In 6.248 6.259 56.578", "Al 2.083 6.259 56.581", "Al 6.248 2.094 56.581", "As 4.251 2.006 58.049", "As 0.086 6.171 58.049", "As 4.080 6.345 58.049", "As -0.085 2.180 58.049"]}, "run_times": ["r²SCAN relaxation in our DFT code, 24 runs (160 atoms): 276 to 836 s each on 16 vCPUs (AMD EPYC).", "search of the dopant's sites with the learned potential PET-MAD (160 atoms): 232 s on 16 vCPUs (AMD EPYC).", "r²SCAN single point in our DFT code, 13 runs (2 to 160 atoms): 6 to 128 s each on 16 vCPUs (AMD EPYC, Intel Xeon).", "r²SCAN single point in our DFT code, 19 runs (160 atoms): 194 to 618 s each on 32 vCPUs (AMD EPYC).", "HSE06 single point in our DFT code, 10 runs (160 atoms): 184 to 378 s each on 32 vCPUs (AMD EPYC, Intel Xeon).", "HSE06 single point in our DFT code, 2 runs (2 atoms): 10 to 11 s each on 16 vCPUs (AMD EPYC).", "r²SCAN relaxation in our DFT code, 4 runs (320 atoms): 137 to 434 s each on 32 vCPUs (AMD EPYC).", "r²SCAN single point in our DFT code, 4 runs (320 atoms): 244 to 1,826 s each on 60 vCPUs (AMD EPYC, Intel Xeon).", "r²SCAN band edges of a bulk crystal in our DFT code, 4 runs (8 atoms): 7 to 19 s each on 16 vCPUs (AMD EPYC).", "HSE06 band edges of a bulk crystal in our DFT code, 2 runs (8 atoms): 29 to 33 s each on 16 vCPUs (AMD EPYC)."]}